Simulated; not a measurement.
{"formula": "BaMg5Sn2", "space_group": "Immm", "property": "relaxed structure and formation energy", "method": {"name": "r²SCAN", "program": "dft", "known_error": "On alloys and other crystals with few anions or none in our tests, it missed measured formation enthalpies by 0.05 eV per atom and volumes by 1.5% on average. Its competing phases and elements may have used any of our builds. Put on one zero, their energies agreed within 0.13 meV per atom in nine of ten, but about one magnetic run in fifty ended in another state."}, "notes": ["A learned potential took the relaxation's first steps, and DFT finished it. No distortion of lower symmetry was looked for, except any that an order of spins or orbitals brings, so the crystal may be unstable against one.", "The values with spin–orbit coupling rest on a further run, with no atom moved. All the others leave it out.", "The hull is built from a list of measured and predicted phases of these elements, in the same method. Most of those were relaxed by a learned potential and then loosely by DFT, which in a few left the potential's cell as it was.", "The states at the Fermi level are averaged over about 0.1 eV.", "A label such as Mg1 counts that element's sites, in the structure's order.", "The formation energy is relative to bcc Ba, hcp Mg and grey Sn.", "Our list of phases has no other structure of this formula, so none was compared.", "r²SCAN puts grey tin, the reference for Sn, about 0.1 eV per atom too far below white tin, the metal (against the real difference in Mehl et al., arXiv:2010.07168). So a metal's formation energy can be about 0.1 eV too high for each Sn atom, as our fit to measured intermetallics also finds, with a wide scatter. That changes its energy above the hull only where elemental Sn is a competing phase."], "values": {"formation_energy_eV_per_atom": -0.34, "energy_above_hull_meV_per_atom": 23, "cohesive_energy_eV_per_atom": 2.48, "band_gap_eV": 0.0, "states_at_fermi_level_per_eV_per_atom": 0.23, "unenhanced_sommerfeld_coefficient_mJ_per_K2_per_mol_of_atoms": 0.55, "density_g_per_cm3": 3.76, "volume_Å3_per_atom": 27.43, "magnetic_order": "none", "formation_energy_with_spin_orbit_eV_per_atom": -0.341, "band_gap_with_spin_orbit_eV": 0.0, "states_at_fermi_level_with_spin_orbit_per_eV_per_atom": 0.23, "dimensions_of_bonding": 3, "is_polar": false, "nearest_neighbours_Å": {"Mg–Sn": 2.87, "Ba–Sn": 3.59}, "neighbours": {"Ba": "4 Sn at 3.59 Å and 14 Mg (8 at 3.90, 2 at 4.23 and 4 at 4.29 Å)", "Mg1": "2 Sn at 2.87 Å (180° apart), 8 Mg at 3.20 Å and 2 Ba at 4.23 Å", "Mg2": "3 Sn (1 at 2.93 and 2 at 3.04 Å), 6 Mg at 3.06 to 3.53 Å and 2 Ba at 3.90 Å", "Sn": "7 Mg (1 at 2.87, 2 at 2.93 and 4 at 3.04 Å) and 2 Ba at 3.59 Å"}, "lowest_mixture_of_other_formulas": [{"formula": "Ba2Mg12Sn7", "space_group": "P-3", "share_of_atoms": 0.525, "formation_energy_eV_per_atom": -0.392, "structure_is_from": "Alexandria"}, {"formula": "Mg", "share_of_atoms": 0.25}, {"formula": "BaMgSn", "space_group": "P4/nmm", "share_of_atoms": 0.225, "formation_energy_eV_per_atom": -0.699}], "energy_above_that_mixture_meV_per_atom": 23}, "structure": {"cell": {"a": 4.615, "b": 8.453, "c": 11.25}, "sites": [["Ba", "2a", 0, 0, 0], ["Mg", "2d", 0.5, 0, 0.5], ["Mg", "8l", 0, 0.1808, 0.3565], ["Sn", "4j", 0.5, 0, 0.2448]], "relaxed_in": "r²SCAN", "before_relaxation": {"source": "a calculated one from the Alexandria database", "space_group": "Immm", "cell": {"a": 4.633, "b": 8.497, "c": 11.283}, "sites": [["Ba", "2a", 0, 0, 0], ["Mg", "2d", 0.5, 0, 0.5], ["Mg", "8l", 0, 0.1814, 0.3575], ["Sn", "4j", 0.5, 0, 0.2446]]}}, "notes_on_the_results": {"notes": ["The relaxed crystal is itself among the listed phases, one from Alexandria.", "No moments survive from a start with parallel spins.", "It has no gap, as the valence and conduction bands overlap, by at least 0.35 eV.", "With spin–orbit coupling it has no gap, as the valence and conduction bands overlap by at least 0.36 eV. Without it there is none, as they overlap by at least 0.35 eV. The two overlaps come from different k-points, so a change in them needn't all be the coupling's."]}, "run_times": {"relaxation_and_ground_state": ["The learned potential PET-MAD, first guess at the structure, which DFT may not use (8 atoms): 11 s on 4 vCPUs (AMD EPYC).", "r²SCAN single point, 4 runs (8 atoms): from 12 s (192 k-points, light settings) to 16 s (192 k-points, spin-polarised, light settings) on 4 vCPUs (AMD EPYC), summing to 56 s.", "r²SCAN relaxation (8 atoms, 192 k-points, 5 steps): 8 s on 16 vCPUs (AMD EPYC).", "r²SCAN single point with band energies, 3 runs (8 atoms, 288 k-points): from 11 s (bands at 85 k-points) to 18 s (bands at 591 k-points) on 16 vCPUs (AMD EPYC), summing to 42 s.", "r²SCAN single point with band energies (8 atoms, 288 k-points, bands at 15 k-points): 11 s on 4 vCPUs (AMD EPYC).", "r²SCAN single point with density of states (8 atoms, 128 k-points, 1,024-point k-mesh for the density of states): 8 s on 16 vCPUs (AMD EPYC).", "r²SCAN+SOC single point with density of states (8 atoms, 128 k-points, 1,024-point k-mesh for the density of states): 24 s on 16 vCPUs (AMD EPYC).", "r²SCAN+SOC single point with band energies (8 atoms, 128 k-points, bands at 11 k-points): 8 s on 16 vCPUs (AMD EPYC).", "Together these used 29 vCPU-minutes."]}}